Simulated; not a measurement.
{"formula": "La2PdAg", "space_group": "P2_1/m", "property": "optical response and colour of a metal", "method": {"name": "r²SCAN", "program": "dft", "known_error": "In our tests on 21 metals, its reflectance near 633 nm missed the measured one by 4 percentage points in the median, but by 19 to 28 in copper, TiN and AuAl₂, and in an earlier test by 38 in VN."}, "notes": ["The spectrum is that of independent particles, without local fields or spin–orbit coupling. The free electrons' damping isn't calculated, but taken as 0.1 eV. The transitions between bands are smeared by 0.1 eV, and their lifetimes, which would smooth peaks and dips, are left out.", "A reflectance is a flat surface's at normal incidence, and the colour is that of its mirror reflection in daylight. They and ε are means over polarisations. The film is free-standing and has that mean ε, and the sunlight is AM1.5G. The sphere is far smaller than the wavelength, and a value for a range is a mean over photon energy.", "r²SCAN puts the filled d bands of Ag too high, so any transitions from them begin too low, in a true metal by some tenths of an eV. r²SCAN misplaces the f levels of La, so the transitions from or to them are unreliable.", "The lowest plasmon is taken as the first energy at which ε₁ rises through zero with an ε₂ under 2, or under 5 if that zero is sharp. The strongest peak of energy loss can lie far higher. Over 8 eV ε₁ often grazes zero, so the plasmon can be many eV wide, and another zero could have counted. Its energy hasn't been tested against measurement."], "caution": "The crystal's structure or ground state is in some doubt; see the notes after the results.", "structure": {"cell": {"a": 5.952, "b": 4.788, "c": 8.131, "beta": 109.5}, "sites": [["La", "2e", 0.2242, 0.25, 0.1668], ["La", "2e", 0.2348, 0.25, 0.7008], ["Pd", "2e", 0.6772, 0.25, 0.0428], ["Ag", "2e", 0.6553, 0.25, 0.539]], "relaxed_in": "r²SCAN", "starting_structure": "a guess, made by putting other elements into another crystal's structure, and relaxing or resizing it with learned potentials"}, "values": {"unscreened_plasma_energy_of_free_electrons_eV": 3.62, "least_unscreened_plasma_energy_over_polarisations_eV": 3.12, "polarisation_of_plasmon_and_onset": "in the direction in which the crystal conducts best", "lowest_plasmon_eV": 10.79, "interband_onset_eV": null, "reflectance_percent": {"450 nm": 43, "550 nm": 46, "633 nm": 51, "650 nm": 52}, "permittivity_at_633_nm": {"ε1": -3.4, "ε2": 11}, "interband_ε2": {"0.5 eV": 53, "0.75 eV": 40, "1 eV": 29, "1.25 eV": 23, "1.5 eV": 16, "2 eV": 11, "3 eV": 9.9, "5 eV": 5.9}, "plasmonic_quality_−ε1/ε2_at_633_nm": 0.3, "colour_CIELAB": {"L*": 74, "a*": 1, "b*": 4, "C*": 4}, "sunlight_absorbed_by_an_opaque_piece_percent": 42, "daylight_through_a_10_nm_film_percent": 37, "width_of_hyperbolic_range_eV": 0.0, "absorption_of_a_small_sphere_in_water_um2_per_um3": {"400 to 700 nm": 23, "700 to 1350 nm": 7.3}, "mean_interband_ε2_from_800_to_2500_nm": 31}, "ground_state": {"method": "r²SCAN", "program": "dft", "energy_above_hull_meV_per_atom": 7, "magnetic_order": "none"}, "notes_on_the_results": {"notes": ["The free electrons' plasma energy is 3.62 eV (3.9 along b, 3.8 nearly perpendicular to the bc plane and 3.1 at 9° from c). The plasmon is given for light polarised in the direction in which the crystal conducts best. That polarisation's ε₁ first rises through zero at 2.01 eV, but with an ε₂ of 9.7 that is too damped to count as a plasmon. The lowest zero that is sharp, or has little loss, is the plasmon at 10.79 eV.", "For light polarised in the direction in which the crystal conducts best, the ε₂ of the transitions between bands is already over 1 at 0.3 eV, the lowest energy that is looked at, so no onset is given. A clear window, in which it stays under 1 just above the plasmon, is looked for only where the plasmon lies under 5 eV.", "At 633 nm, by axis, ε is −5.2 + 11i nearly perpendicular to the ab plane, −4.7 + 14i at 8° from a and −0.28 + 9.6i along b. Depending on the polarisation, the reflectance runs from 42 to 56%, a contrast of 14 points.", "The absorption of a small sphere of it in water has no strong, clear peak between 0.5 and 5 eV, but rises to 75 μm² per μm³ by 5 eV. The sphere's plasmon needs ε₁ near −3.5 and a small ε₂.", "From 2.02 eV to 3.58 eV, ε₁ is negative for one polarisation and positive for another, and that is the widest of several such stretches. But to count as hyperbolic it has to be larger in size than ε₂ in both, and no such range is 0.05 eV wide. Within that stretch it comes nearest at 2.97 eV, where ε is −1.6 + 10i perpendicular to the bc plane and 1.5 + 9.6i along b.", "The remaining notes are on the crystal's structure and ground state.", "Learned potentials relaxed some other structures of this formula and put them higher, and DFT didn't calculate them, so one may still be lower."]}, "run_times": {"this_property": ["r²SCAN single point with independent-particle optics (8 atoms, 270 k-points, 135-point k-mesh for the optics, 178 bands, k·p interpolation between the k-points): 3.1 min on 4 vCPUs (AMD EPYC)."]}}